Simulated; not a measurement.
{"formula": "MnPt8Cu2", "space_group": "C2/m", "property": "altermagnetism and spin splitting", "method": {"name": "r²SCAN", "program": "dft", "known_error": "Its classing of a given order agreed with a second analysis for all 137 antiferromagnets in our tests, so it is as sure as the calculated order and structure."}, "notes": ["The values leave out spin–orbit coupling.", "The remaining notes are on the crystal's structure and ground state.", "r²SCAN can give a metal moments that are too large, or that the real one lacks, and can choose the wrong order."], "values": {"is_altermagnet": false, "largest_spin_moment_within_a_sphere_μB": 4.04}, "structure": {"cell": {"a": 13.945, "b": 3.885, "c": 6.154, "beta": 105.84}, "sites": [["Mn", "2a", 0, 0, 0], ["Pt", "4i", 0.0958, 0, 0.4499], ["Pt", "4i", 0.1819, 0, 0.9148], ["Pt", "4i", 0.3621, 0, 0.812], ["Pt", "4i", 0.4523, 0, 0.2742], ["Cu", "4i", 0.2733, 0, 0.3657]], "relaxed_in": "r²SCAN", "starting_structure": "a calculated one from the Alexandria database"}, "ground_state": {"method": "r²SCAN", "program": "dft", "energy_above_hull_meV_per_atom": 38, "magnetic_order": "antiferromagnetic"}, "notes_on_the_results": {"notes": ["In the calculated order, spins are parallel out to 3.88 Å, and opposed in all of the Mn–Mn pairs at 6.15 Å and in all at 7.24 Å. The real crystal's pattern can be another.", "It isn't an altermagnet, since a translation takes one spin's atoms to the other's, which makes the two spins' bands the same at every k-point. None of the orders that were searched is one."]}}